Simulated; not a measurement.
{"formula": "CeIn3", "space_group": "Pm-3m", "property": "relaxed structure and ground state", "method": {"name": "SCAN", "program": "VASP 6.6.1", "in_general": "The crystal is relaxed with density functional theory in VASP, a plane-wave PAW code, using SCAN, a meta-GGA functional, with spin. DFT starts from a learned potential's guess (PET-MAD or PET-OMat) where that lies near the starting structure, and from the starting structure too where the guess goes far. A few collinear magnetic orders are tried wherever a moment survives, and the relaxation keeps the starting symmetry unless such an order lowers it. All this is at 0 K, for perfectly ordered crystals, without zero-point energy, spin–orbit coupling, a Hubbard U or long-range dispersion forces. VASP gives the energies, forces and stresses, and our own optimiser moves the atoms and the cell, with the stress corrected for the finite cutoff."}, "notes": ["Ce's 4f electrons are in the valence. Functionals often place such levels poorly, and we haven't tested SCAN on them."], "values": {"volume_Å3_per_atom": 25.56, "density_g_per_cm3": 7.87, "formation_energy_eV_per_atom": -0.58, "band_gap_eV": 0.0, "magnetic_order": "antiferromagnetic", "net_spin_moment_μB_per_formula_unit": 0.0, "largest_atomic_spin_moment_μB": 0.96}, "structure": {"cell": {"a": 4.676}, "sites": [["Ce", "1a", 0, 0, 0], ["In", "3c", 0, 0.5, 0.5]], "relaxed_in": "SCAN", "starting_structure": "a measured one from the Crystallography Open Database", "before_relaxation": {"space_group": "Pm-3m", "cell": {"a": 4.691}, "sites": [["Ce", "1a", 0, 0, 0], ["In", "3c", 0, 0.5, 0.5]]}}, "measured": ["Measured at an unlisted temperature: a = 4.691 Å (Moshopoulou et al., Acta Crystallographica B, 2006; COD 2100455). The relaxed volume is 1.0% smaller."], "notes_on_the_results": {"notes": ["Relaxed CeIn₃: space group Pm-3m, 4 atoms in the primitive cell, 25.56 Å³ per atom, 7.87 g/cm³", "Neighbours: Ce has 12 In at 3.31 Å [cuboctahedron]. In has 4 Ce at 3.31 Å and 8 In at 3.31 Å [cuboctahedron].", "Formation energy: −0.580 eV per atom, from fcc Ce (space group Fm-3m) and tetragonal In (space group I4/mmm).", "Magnetism: antiferromagnetic, with no net moment. Spins are opposed in 2/3 of the Ce–Ce pairs at 4.68 Å and in 2/3 at 6.61 Å. The spins form alternating (110) layers, 3.3 Å apart. The moments within atomic spheres, whose radii are about 0.4 of each atom's shortest bond and so grow with it, are Ce ±0.96 μB.", "This is the lowest state found from five collinear starts. On the structure relaxed from parallel spins, rougher runs with fewer k-points give the states these energies in meV per Ce, by the share of Ce–Ce pairs that are opposed: this order (2/3 at 4.67 Å), −22; 1/3 at 4.67 Å, −2.8; parallel, 0; all at 4.67 Å, +5.9. With each relaxed and with the full k-points, this state lies 27 meV per Ce below parallel spins. The list leaves out the state without moments, which lies at +150.", "This order strains the crystal by up to 0.3%, which is averaged out in the structure above.", "Band gap (SCAN): none, so it is a metal. The density of states at the Fermi level, averaged over about 0.1 eV, is 1.43 per eV per atom."]}, "run_times": {"this_calculation": ["VASP, SCAN single point, 7 runs (light settings): from 58 s (4 atoms, 256 k-points) to 9.5 min (8 atoms, 128 k-points, spin-polarised) on 4 vCPUs (Intel Xeon), summing to 37 min.", "VASP, SCAN single point (8 atoms, 512 k-points, spin-polarised): 10 min on 16 vCPUs (AMD EPYC).", "The learned potential PET-OMat, finite-difference Hessian to precondition DFT's relaxation, 4 runs: from 7 s (4 atoms) to 9 s (8 atoms) on 4 vCPUs (AMD EPYC), summing to 33 s.", "VASP, SCAN relaxation (4 atoms, 256 k-points, spin-polarised, 3 steps): 4.7 min on 4 vCPUs (Intel Xeon).", "VASP, SCAN relaxation, 3 runs (spin-polarised, 3 steps): from 8.4 min (4 atoms, 1,024 k-points) to 37 min (8 atoms, 512 k-points) on 16 vCPUs, summing to 55 min.", "VASP, SCAN single point with band energies (8 atoms, 512 k-points, bands at 77 k-points, spin-polarised): 16 min on 16 vCPUs (AMD EPYC).", "Together these used 24 vCPU-hours."]}}